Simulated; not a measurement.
{"formula": "Cu2MnSnTe3S", "space_group": "Cm", "property": "electric field gradients and quadrupole couplings", "method": {"name": "r²SCAN+rVV10", "program": "dft", "known_error": "In our tests on 74 crystals, none a known magnet or with a U, 83 quadrupole couplings lay typically 10% from the measured ones, but small ones can be far off, and in four salts with nearly degenerate d orbitals Fe's Mössbauer splittings were mostly 1.6 to 3 times too large."}, "notes": ["The gradients are for atoms at rest. Vzz is the tensor's principal value of largest size. A coupling is the size of eQVzz/h, for the isotope's tabulated quadrupole moment Q (Stone, IAEA, INDC(NDS)-0833, 2021). A site's number counts its element's sites in the structure's order.", "Spin–orbit coupling is left out, which can move the gradients at and beside Sn and Te. In our tests it moved some heavy elements' by next to nothing, and Bi's in Bi₂Se₃ by over half.", "The gradients are those of the magnetic state, whose order, uneven filling of the orbitals or slight distortion can give a site a gradient or an asymmetry that the structure's symmetry forbids. Where it makes a site's atoms differ, the largest is given. An NQR line leaves out the hyperfine field of that order, which would split it.", "The remaining notes are on the crystal's structure and ground state.", "Without a U, the gap in r²SCAN+rVV10 of a compound with moments on an open d shell can be several times too narrow.", "r²SCAN+rVV10 can choose the wrong magnetic order, or give one to a crystal that really has none."], "structure": {"cell": {"a": 8.443, "b": 8.444, "c": 7.249, "beta": 125.16}, "sites": [["Cu", "4b", 0, 0.2249, 0], ["Mn", "2a", 0.4517, 0, 0.4487], ["Sn", "2a", 0.0016, 0, 0.4728], ["Te", "2a", 0.5978, 0, 0.1971], ["Te", "4b", 0.1274, 0.261, 0.7554], ["S", "2a", 0.1046, 0, 0.2105]], "relaxed_in": "r²SCAN+rVV10", "starting_structure": "a calculated one from the Open Quantum Materials Database"}, "values": {"sites": {"Cu": {"Vzz_1e21_V_per_m2": -1.76, "asymmetry": 0.18, "Vzz_axis": "at 15° to its shortest bond (to S)", "isotope": "63Cu", "quadrupole_coupling_size_MHz": 9.39, "highest_NQR_line_MHz": 4.72}, "Mn": {"Vzz_1e21_V_per_m2": -2.92, "asymmetry": 0.06, "isotope": "55Mn", "quadrupole_coupling_size_MHz": 23.3, "highest_NQR_line_MHz": 6.98}, "Sn": {"Vzz_1e21_V_per_m2": 4.72, "asymmetry": 0.23}, "Te1": {"Vzz_1e21_V_per_m2": 41.0, "asymmetry": 0.13}, "Te2": {"Vzz_1e21_V_per_m2": 44.1, "asymmetry": 0.14}, "S": {"Vzz_1e21_V_per_m2": 9.65, "asymmetry": 0.11, "isotope": "33S", "quadrupole_coupling_size_MHz": 16.2, "highest_NQR_line_MHz": 8.11}}}, "ground_state": {"method": "r²SCAN+rVV10", "program": "dft", "energy_above_hull_meV_per_atom": 84, "magnetic_order": "antiferromagnetic"}, "notes_on_the_results": {"notes": ["By Löwdin's projections, Cu's d orbitals hold 9.82 electrons, and dxy + dx²−y² − (dxz + dyz)/2 − dz² is +0.02, with z along the axis of Vzz. These counts move charge from anions to cations, so they compare only between sites with like neighbours, and to about 0.03 electron. A positive imbalance makes Vzz more positive, but uneven p orbitals, which aren't counted, often outweigh it."]}, "run_times": {"this_property": ["r²SCAN+rVV10 single point with electric field gradients (16 atoms, 210 k-points, spin-polarised): 2.0 min on 16 vCPUs (AMD EPYC).", "r²SCAN+rVV10 single point (16 atoms, 210 k-points, spin-polarised): 3.0 min on 16 vCPUs (Intel Xeon).", "Together these used 80 vCPU-minutes."]}}